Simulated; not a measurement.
{"film": "Ni2Al3", "face": "Ni₂Al₃(10-11)", "precursor": "Ni(Me-amd)2", "co_reactants": ["Al(CH3)3"], "abbreviations": {"HMe-amd": "N,N'-dimethylacetamidine, C4H10N2", "Me-amd": "N,N'-dimethylacetamidinate, C4H9N2"}, "about": "A calculated cycle of thermal atomic layer deposition (ALD), in growth on one face of the film itself, so it says nothing of nucleation on another material. Its values are calculated, and use a measurement only where they say so. The precursor and the process may never have been tried, and volatility wasn't calculated. * marks an adsorbed species, (g) a gas and (s) a solid. Formulas show which atoms are joined, and no multiple bonds.", "caveat": "In rev-vdW-DF2's tests of this slab with Cl, CO and an adatom, a finer k-mesh than the energies' moved an energy of adsorption by up to 0.01 eV (0.9%), a wider cell (where the site was the same) by 0.01 eV (0.9%), and more held layers by 0.04 eV (2.9%), where the percentages are of those energies' mean size.", "series": ["Thermal ALD on Ni₂Al₃(10-11) with Al(CH3)3, in which the metal's precursor changes", "Thermal ALD on Ni₂Al₃(10-11) from Ni(Me-amd)2, in which the co-reactant changes", "Thermal ALD from Ni(Me-amd)2 and Al(CH3)3, in which the film or its face changes"], "conditions": "Ni(Me-amd)2 at 10 Pa for 2 s, then Al(CH3)3 at 100 Pa for 10 s, each followed by 5 s in vacuum. Single Al(CH3)3 units are in equilibrium with larger molecules, which are taken to land as such units with no barrier.", "method": {"slab": "The slab was cut from the crystal at rev-vdW-DF2's lattice (a = 4.023, c = 4.895 Å), and is 8.5 Å thick, with its lowest 56% of atoms held and Al outermost. In rev-vdW-DF2 it had the lowest surface energy of 27 endings of 9 low-index faces that aren't polar, each in its smallest cell, at chemical potentials midway between those of the film's equilibria with its two neighbouring solids.", "dft": "Plane-wave PAW DFT in our DFT code. Each adsorbed fragment and each step was calculated alone on a slab about 11 to 14 Å wide. Learned potentials proposed poses and paths, and rev-vdW-DF2 gave the structures and the adsorbates' harmonic vibrations. r²SCAN+rVV10, optB88-vdW and RPBE are single points on those. optB88-vdW is close kin to rev-vdW-DF2, so their agreement shows little. RPBE has no dispersion, and can leave a molecule unbound on those structures, which acts as a false barrier to its landing, so its kinetics means little for bulky precursors.", "network": "The steps were listed by rule: the loss of each ligand, the scissions of small fragments, chosen transfers of H and of ligands, and the ways to volatile products. A step outside that list may be faster. A metal complex or silane that any of our cycles doses is taken only in the pose in which it lands, even where a step makes it on the face. Some have a form that is lower by 0.2 to about 2 eV, so such a step can be far too slow. A larger ligand breaks down only by the one or two routes that a rough search with the learned potential PET-MAD found easiest, and takes H in one order. That choice matters: for one Ru precursor, adding other cycles' carbon fragments cut the growth 7 to 600 times, and the precursor's own deposition thousands of times. The co-reactant by itself runs on all this cycle's steps, which depend on the precursor's ligands, so its own deposit, and whether growth counts as self-limited, can differ greatly between cycles on one face.", "rates": "Harmonic transition-state theory, on the adsorbates' own modes less a saddle's lowest, with those under 50 cm⁻¹ raised to that, and ideal gases with their full entropy. There's no tunnelling, and equivalent paths count once. Diffusion and a molecule's landing in its adsorbed state are assumed to have no barrier. An atom joins or leaves a solid, with no barrier, as a bare adatom. On a flat face a lone one usually lies well above the solid, so the last ligand may leave more easily at a real step or island. A metal atom can also do so with one of the face's O, as at a kink, and in a further run with one halogen. Either can give etching, which may or may not be real. Where DFT's layers of a compound film's own elements, or of Al or Zn, gather into islands, atoms also pass straight between those and the solids, which can speed etching as well as growth, though a step's values are a lone adatom's. Other atoms first have to leave theirs.", "simulation": "Our own mean-field rate equations, with 15 sites a nm² and nothing fitted to measurements, ran from the clean face for up to 100 cycles. Residues can go on building up for thousands, so even a growth that isn't marked as still changing may later fall, or stop. By-products never return, one with a metal, Si or B but no C or H leaves no faster than its vapour pressure in that functional allows (where it isn't also a reactant, and the calculated solids and 100 Pa of O2 can make it up; RPBE's is often many powers of ten above the others', and can give false etching), and the face keeps its structure. In a cycle, residues stay on top and block the face, and a solid that their chemical potentials favour is only noted. The precursor was also run by itself, on the steps that all its cycles on this face share, and once more with its metal's carbides, nitrides, oxides and phosphides free to grow and one atomic layer of the film within reach. Any carbon of its own can also become graphite, with no barrier, in a third such run, and in no other. In those three its own O, and its N except on a nitride, are crowded as its other fragments are. No other solid has a surface of its own, so the model can miss the growth of an oxide that ends a real window. The cycles ended sooner only where they repeated exactly, or were very slow to integrate. Any others are marked as still changing if their deposit varied by over 5% plus 0.005 atoms a nm² in the last 30, unless they swing. A swing's mean can depend on the time steps. The metal and each calculated compound of the film's two elements can grow, with no barrier to nucleation or to mixing, though a bare metal atom reaches a compound only through its pure solid, and one atomic layer of the earlier film can react in each cycle, or in the whole of a reactant's run by itself. Many windows rest on that depth. Bare foreign adatoms that are under 1e-20 a site name no solid, unless the face also holds islands of them, or bare carbon chains.", "crowding": "A fragment's binding weakens as in DFT's layers of it, or of one with the same two or more atoms other than H, and steeply beyond the densest, which a small cell can make too sharp for a large ligand. Any other, and NH3, is raised by the layer's spreading pressure times its van der Waals footprint, and if it's volatile by at most its binding. Any attraction in DFT's layers is left out, unless single atoms gather into islands. A gas with a calculated vapour pressure counts as volatile above 1e-4 Pa, a sharp switch that can itself start or stop the growth. Only this cycle's own layers lend their curves, so another cycle on this face may crowd the same fragment differently. A molecule that may lie on top of the layer takes almost no room, so one that evaporates slowly can pile up past a layer. A metal complex's saddle is raised as its reactants are, and any other by the mean of its two sides. There are no hydrogen bonds between unlike species, so NH3 and H2O are hindered too much. In 5678 of our rev-vdW-DF2 calculations of a fragment or a saddle in a layer of another, made after this rule was chosen, the mean rise was 0.52 eV, and 0.80 eV by this rule, whose mean error was 0.50 eV (77% of the rises' mean size). 40% of those layers were of O, CO, Cl or F, and 75% on pure metals. A full layer can jam, since a step's products need their whole size in it, which can give a false lack of growth. Growth can be very sensitive to those sizes: making one residue 7% smaller cut one cycle's a hundredfold, and giving fragments that differ only in H their own sizes, in place of one, moved some onsets by over 200 K, in several functionals alike. The model also assumes that H crowds only H, that bare metal atoms crowd only each other, that a co-reactant's own O, N, halogen, Si, B, Al or Zn species crowd only each other (but for O beside a halide or oxide precursor), and that all the rest crowd each other. In DFT's layers those groups do crowd each other. The assumption stands in for a real layer's defects and for reactions on top of it, so the groups' amounts can add up to more than a real face holds. One further run has a single group. Where a layer was calculated in two cells, and its lone fragment binds more strongly in the wider one than in the narrower, that gain is left out, as is any smaller repulsion."}, "checks_against_measurements": ["This model missed our pass mark against published processes (70% of each outcome right, and temperatures within 50 K, better than guessing their median and 75% in order). So did an earlier version, whose cases guided its changes. It ran at its own doses, on flat faces, and is fitted to no case, but wasn't built blind to any. Growth counted, self-limited or not, at any temperature that the paper tried, unless one foreign solid stayed favoured. The figures are rev-vdW-DF2's. Its new cases are too few for a pass. Of 6 processes that grew the metal, it grew it in 3, but all of those are just old cases with one more dose. In 6 that grew an oxide or a nitride, it grew no metal, but nothing else either. For 7 precursors, its temperatures of decomposition were a mean 219 K from the published ones (42% of the absolute temperature; +162 K with its sign), or 120 K (23%; +40 K) if their carbon can become graphite, against 85 K for guessing their median. Many of the published ones are only upper bounds, and one is disputed. On the old cases, which are no test of the changes, it grew the metal in 19 of the 24 that did (RPBE in 4, and rev-vdW-DF2 in 2 if every adsorbate crowds every other), and wrongly in 3 of the 11 that didn't. It was off by 78 K (16%; +58 K) in 18 lowest reported temperatures of growth, against 47 K for guessing, and by 267 K (50%; +255 K) in 8 of decomposition, or 126 K (24%; +37 K) with graphite, against 86 K. Temperatures outside 50 to 650 °C count as those ends, and without graphite 9 of the 15 precursors didn't decompose below 650 °C. Most of the processes that grew the metal burn the ligands of Ru, Rh or Ir, and none confirms the model's growth from a chloride, or of a silicide or an aluminide.", "The model also missed our pass mark on published processes for Co, Cu, Ni, Pt, W and four nitrides, with no silicide or aluminide among them. They were listed beforehand, but the model was then changed after runs on closely related cycles, and a few weren't calculated. In rev-vdW-DF2 it grew the metal in 13 of 15 that did (7 if every adsorbate crowds every other, and 4 in RPBE), though two of those were only a Cu precursor's own decomposition. The count stayed at 13 until more of nitrogen's steps were added, which made it 14, but that came after these results had been seen, so the gain is no test. It grew the metal in just 2 of 12 more that had been set aside as poorer tests. It grew a conducting nitride in 2 of 10 that did, and only from 450 °C. Of 28 that gave an oxide, another nitride or nothing, it wrongly grew the conductor in 11 (4 with that crowding), and nothing in 14. With O₂ or O₃ as the only co-reactant, all 12 processes of Co, Cu, Ni and W really gave oxides, but it gave the metal in 7. It was off by a mean 122 K (23% of the absolute temperature; +89 K with its sign) in 11 lowest reported temperatures of growth, most of all on the nitrides, against 79 K for guessing their median. In 11 temperatures of decomposition, many only bounds and none on Cu or Ni, it was off by 264 K (51%; +264 K), or 135 K (26%; +84 K) with graphite, against 66 K. Those figures count as 650 °C the 2 that didn't grow below that, and the 7 that didn't decompose (1 with graphite).", "Against the tabulated enthalpies of 26 whole reactions of 12 precursors (halides, carbonyls and RuO₄), for each molecule of precursor, the mean absolute error was 1.57 eV (47% of the mean size) in rev-vdW-DF2, 1.59 (47%) in r²SCAN+rVV10, 1.94 (57%) in optB88-vdW and 1.76 (52%) in RPBE. Every one was too far uphill in every method, so the methods' spread doesn't show this error. VASP repeated three of them in all but RPBE, and was a further 0.05 to 0.36 eV uphill (2% to 13% of the error). In rev-vdW-DF2, 93 differences between them of over 0.3 eV (5.1 on average) were 15% off, and 95% had the right sign. So rev-vdW-DF2 missed our pass mark (0.5 eV and 15%). For 3 that burn two precursors' ligands, the mean absolute error was 5.53 eV (8.9% of the mean size) in rev-vdW-DF2, 4.46 (7.1%) in r²SCAN+rVV10, 5.67 (9.1%) in optB88-vdW and 4.88 (7.8%) in RPBE. So rev-vdW-DF2 missed our pass mark (the same).", "Against 15 barriers of small molecules on Ru, Rh, Ir and NiAl, derived from measurements (three are those of functionals that match molecular beams, one of them RPBE), the mean absolute error was 0.41 eV (46% of the mean size) in rev-vdW-DF2, 0.50 (55%) in r²SCAN+rVV10, 0.35 (39%) in optB88-vdW and 0.16 (18%) in RPBE. On average rev-vdW-DF2 put the 7 from the gas 0.56 eV (77%) too low, the 5 splittings on the surface 0.29 eV (31%) too low and the 3 recombinations 0.28 eV (22%) too high. In rev-vdW-DF2, 29 differences between them of over 0.2 eV (0.87 on average) were 58% off, and 86% had the right sign. So rev-vdW-DF2 missed our pass mark (0.2 eV and 25%, with differences under 50% off and 85% right in sign). RPBE met it. Trends between faces are barely tested. No measured case had a halogen, a precursor or a large ligand, or was on Mo or a silicide.", "Against 9 binding energies of H, O and small molecules on Ru, Rh and Ir, derived from measurements, the mean absolute error was 0.33 eV (29% of the mean size) in rev-vdW-DF2, 0.49 (43%) in r²SCAN+rVV10, 0.33 (29%) in optB88-vdW and 0.29 (25%) in RPBE. In rev-vdW-DF2, all of them were too strong. RPBE's error is mostly that of NH₃ and two alkanes, which it binds too weakly or not at all. In rev-vdW-DF2, 7 differences between them of over 0.2 eV (0.61 on average) were 25% off, and 100% had the right sign. So rev-vdW-DF2 missed our pass mark (0.2 eV and 25%, with differences under 50% off and 85% right in sign). Trends between faces are barely tested. No measured case had a halogen, a precursor or a large ligand, or was on Mo or a compound."], "this_network": {"fragments": 52, "steps": {"with a saddle": 83, "with no saddle on their lowest proposed path": 1}, "layers": 15}, "how_steps_are_given": "Each functional's list is the reaction energy and the barrier (electronic, in eV), and log10 of the rate constant per second at 200, 300 and 400 °C. All are for the bare face, and count from reactants that lie apart, so crowding changes them. A rate is the constant times each reactant's coverage, and a landing's is for one site at its dose's pressure. The bonds and the prefactor are rev-vdW-DF2's, and the prefactor goes with the electronic barrier at 300 °C. The lists of fastest steps rank only scissions, chosen transfers and desorption, and not additions or most other reverse steps, which may be faster.", "cycle": {"simulation": "rev-vdW-DF2's at 275 °C", "outcome": "self-limited growth, with solid C favoured; the precursor by itself deposits more if its residues can form Ni3C (which is unstable to its elements at 300 °C, and so stands for an impure film)", "its mean cycle's balance for each Ni atom, to two figures, without traces but with side reactions, which an endless supply of gas can make huge": "Ni(Me-amd)2(g) + 2.3 Al(CH3)3(g) → 0.093 Ni2Al3(s) + 0.075 Ni3Al4(s) + 0.59 NiAl(s) + 1.1 Al(Me-amd)(CH3)2(g) + 0.84 CH3NC(CH3)NCH2(g) + 0.47 H2(g) + 4.7 CH3(g)", "doubt": "For its gases to leave at 275 °C, the model's crowding has to weaken their binding: CH3NC(CH3)NCH2's by at least 1.8 eV. On a real face they may stay, or react in another way.", "route": "One closed route along that cycle's net flows, for one unit of NiAl. Others run beside it, so its net reaction needn't be the balance.", "net": {"reaction": "Ni(Me-amd)2(g) + 3 Al(CH3)3(g) → NiAl(s) + 2 Al(Me-amd)(CH3)2(g) + 5 CH3(g)", "electronic energy, and free energy at 200, 300 and 400 °C with each gas at 1 bar, in eV": {"rev-vdW-DF2": [3.7, 1.53, 1.16, 0.78], "r²SCAN+rVV10": [2.67, 0.5, 0.13, -0.25], "optB88-vdW": [3.66, 1.49, 1.11, 0.74], "RPBE": [3.45, 1.29, 0.91, 0.54]}, "agreement": "The functionals agree on the sign at 300 °C, where they differ by up to 1.03 eV, or 124% of its mean size.", "by_other_methods": {"about": "Enthalpy at 298 K, partly from measurement. The gases and the solid's free atoms are in each method, in Gaussians, with rev-vdW-DF2's vibrations. The atoms condense by their elements' measured enthalpies of sublimation (CRC Handbook, 2000), and a compound forms from its elements in rev-vdW-DF2. It has no spin–orbit coupling, whose lowering of a heavy atom would put deposition further downhill. No rate or simulation uses it. Against the tabulated enthalpies of 12 reductions of gaseous halides and oxides by H₂, the mean absolute error was 0.46 eV (20% of the mean size) in ωB97M-V, 0.55 (23%) in ωB97M(2) and 0.35 (15%) in CCSD(T). So ωB97M-V missed our pass mark (0.5 eV and 15%). On the 26 reactions by which the slabs' methods were checked, the mean absolute error was 0.72 eV (21% of the mean size) in ωB97M-V, 0.85 (25%) in ωB97M(2) and 0.32 (9.4%) in CCSD(T). On the 3 that burn ligands, the mean absolute error was 1.68 eV (2.7% of the mean size) in ωB97M-V, 1.68 (2.7%) in ωB97M(2) and 0.32 (2.1%) in CCSD(T) (on the 1 that gave a value). No scored case had Rh or Ir. The double hybrid ωB97M(2) can break down on Ni and Co complexes: it gives 4.0 eV for Ni(CO)4 → Ni + 4 CO, over twice CCSD(T)'s 1.9. No scored case had Co.", "enthalpy_at_25_°C_eV": {"CCSD(T)": 3.41, "ωB97M-V": 3.16, "ωB97M(2)": 4.09}}}, "doses": [{"dose": "Ni(Me-amd)2", "sum": "3 Ni2Al3(s) + Ni(Me-amd)2(g) → 7 NiAl(s) + 2 Al(Me-amd)*", "steps": [{"step": "Ni(Me-amd)2(g) → Ni(Me-amd)2*", "rev-vdW-DF2": [-5.42, 0.0, 3.7, 3.7, 3.7], "r²SCAN+rVV10": [-5.64, 0.0, 3.7, 3.7, 3.7], "optB88-vdW": [-5.56, 0.0, 3.7, 3.7, 3.7], "RPBE": [-3.2, 0.0, 3.7, 3.7, 3.7]}, {"step": "Ni(Me-amd)2* → Ni(Me-amd)* + Me-amd*", "note": "Its lowest proposed path had no saddle. Any further barrier is the height of a pose on that path over the lowest one.", "rev-vdW-DF2": [-1.15, 0.11, 11.2, 11.5, 11.7], "r²SCAN+rVV10": [-1.14, 0.1, 11.4, 11.6, 11.8], "optB88-vdW": [-1.19, 0.08, 11.6, 11.8, 11.9], "RPBE": [-1.51, 0.07, 11.7, 11.8, 12.0], "log10_prefactor": 12.5}, {"step": "Ni(Me-amd)* → Ni* + Me-amd*", "rev-vdW-DF2": [-0.24, 0.57, 6.4, 7.4, 8.2], "r²SCAN+rVV10": [-0.15, 0.73, 4.7, 6.1, 7.0], "optB88-vdW": [-0.26, 0.55, 6.6, 7.7, 8.4], "RPBE": [-0.39, 0.52, 7.0, 7.9, 8.6], "bonds_at_the_saddle": "Ni–N 2.96 Å", "log10_prefactor": 12.5}, {"step": "Ni2Al3(s) → 2 NiAl(s) + Al*", "times": "3", "reaction_energy_eV": {"rev-vdW-DF2": 0.41, "r²SCAN+rVV10": 0.47, "optB88-vdW": 0.44, "RPBE": 0.33}}, {"step": "Ni* → Ni(s)", "reaction_energy_eV": {"rev-vdW-DF2": 0.06, "r²SCAN+rVV10": -0.2, "optB88-vdW": 0.13, "RPBE": 0.2}}, {"step": "Al* + Me-amd* → Al(Me-amd)*", "times": "2", "rev-vdW-DF2": [0.45, 1.12, 0.4, 2.4, 3.7], "r²SCAN+rVV10": [0.49, 1.29, -1.5, 0.8, 2.4], "optB88-vdW": [0.43, 1.07, 1.0, 2.8, 4.1], "RPBE": [1.06, 1.65, -5.2, -2.3, -0.2], "bonds_at_the_saddle": "Al–N 3.31 Å", "log10_prefactor": 12.2}, {"step": "1/3 Ni(s) + Al* → 1/3 NiAl3(s)", "times": "3", "reaction_energy_eV": {"rev-vdW-DF2": -0.47, "r²SCAN+rVV10": -0.54, "optB88-vdW": -0.41, "RPBE": -0.43}}, {"step": "1/2 NiAl3(s) → 1/2 NiAl(s) + Al*", "times": "2", "reaction_energy_eV": {"rev-vdW-DF2": 0.09, "r²SCAN+rVV10": 0.14, "optB88-vdW": 0.04, "RPBE": 0.05}}]}, {"dose": "Al(CH3)3", "sum": "6 NiAl(s) + 2 Al(Me-amd)* + 3 Al(CH3)3(g) → 3 Ni2Al3(s) + 2 Al(Me-amd)(CH3)2(g) + 5 CH3(g)", "steps": [{"step": "Al(CH3)3(g) → Al(CH3)3*", "times": "3", "rev-vdW-DF2": [-1.17, 0.0, 5.0, 4.9, 4.9], "r²SCAN+rVV10": [-1.32, 0.0, 5.0, 4.9, 4.9], "optB88-vdW": [-1.18, 0.0, 5.0, 4.9, 4.9], "RPBE": [-0.38, 0.0, 3.7, 3.2, 2.9]}, {"step": "Al(CH3)3* → Al(CH3)2* + CH3*", "times": "3", "rev-vdW-DF2": [-0.58, 0.0, 12.8, 12.7, 12.7], "r²SCAN+rVV10": [-0.64, 0.02, 12.5, 12.5, 12.5], "optB88-vdW": [-0.58, 0.0, 12.8, 12.8, 12.8], "RPBE": [-0.65, 0.0, 12.9, 12.8, 12.8], "bonds_at_the_saddle": "Al–C 2.43 Å", "log10_prefactor": 12.7}, {"step": "Al(CH3)2* → Al(CH3)* + CH3*", "times": "3", "rev-vdW-DF2": [-0.64, 0.01, 12.8, 12.8, 12.8], "r²SCAN+rVV10": [-0.61, 0.06, 12.3, 12.4, 12.5], "optB88-vdW": [-0.7, 0.0, 12.9, 12.9, 12.9], "RPBE": [-0.75, 0.0, 12.8, 12.8, 12.9], "bonds_at_the_saddle": "Al–C 2.41 Å", "log10_prefactor": 12.9}, {"step": "Al(CH3)* → Al* + CH3*", "times": "3", "rev-vdW-DF2": [-0.22, 0.72, 4.6, 5.9, 6.8], "r²SCAN+rVV10": [-0.18, 0.81, 3.6, 5.1, 6.1], "optB88-vdW": [-0.22, 0.76, 4.2, 5.5, 6.5], "RPBE": [-0.11, 0.93, 2.4, 4.0, 5.2], "bonds_at_the_saddle": "Al–C 2.46 Å", "log10_prefactor": 12.2}, {"step": "Al(Me-amd)* + CH3* → Al(Me-amd)(CH3)*", "times": "2", "rev-vdW-DF2": [-0.25, 1.15, 0.0, 2.1, 3.6], "r²SCAN+rVV10": [-0.27, 1.23, -0.9, 1.3, 3.0], "optB88-vdW": [-0.29, 1.19, -0.4, 1.8, 3.3], "RPBE": [-0.46, 1.26, -1.2, 1.1, 2.8], "bonds_at_the_saddle": "Al–C 3.09 Å", "log10_prefactor": 12.2}, {"step": "Al(Me-amd)(CH3)* + CH3* → Al(Me-amd)(CH3)2*", "times": "2", "rev-vdW-DF2": [0.7, 1.16, -0.2, 1.9, 3.4], "r²SCAN+rVV10": [0.71, 1.23, -0.9, 1.3, 2.9], "optB88-vdW": [0.69, 1.22, -0.8, 1.4, 3.0], "RPBE": [0.83, 1.32, -1.9, 0.5, 2.3], "bonds_at_the_saddle": "Al–C 3.08 Å", "log10_prefactor": 12.1}, {"step": "Al(Me-amd)(CH3)2* → Al(Me-amd)(CH3)2(g)", "times": "2", "rev-vdW-DF2": [2.27, 2.27, -2.3, 1.9, 4.7], "r²SCAN+rVV10": [2.42, 2.42, -3.9, 0.5, 3.6], "optB88-vdW": [2.42, 2.42, -3.9, 0.5, 3.6], "RPBE": [0.51, 0.51, 13.0, 13.1, 13.1], "log10_prefactor": 21.8}, {"step": "CH3* → CH3(g)", "times": "5", "rev-vdW-DF2": [2.63, 2.63, -11.2, -6.5, -3.3], "r²SCAN+rVV10": [2.53, 2.53, -10.2, -5.7, -2.6], "optB88-vdW": [2.64, 2.64, -11.3, -6.7, -3.4], "RPBE": [2.27, 2.27, -7.3, -3.3, -0.6], "log10_prefactor": 16.6}, {"step": "2 NiAl(s) + Al* → Ni2Al3(s)", "times": "3", "reaction_energy_eV": {"rev-vdW-DF2": -0.41, "r²SCAN+rVV10": -0.47, "optB88-vdW": -0.44, "RPBE": -0.33}}]}]}, "competing_reactions": {"fastest_steps_of_each_reactant_and_ligand": {"Ni(Me-amd)2*": [{"step": "Ni(Me-amd)2* → Ni(Me-amd)* + Me-amd*", "values": "as above"}, {"step": "Ni(Me-amd)2* → Ni(CH3NC(CH3)NCH2)(Me-amd)* + H*", "rev-vdW-DF2": [-0.66, 1.34, 0.5, 2.8, 4.4], "r²SCAN+rVV10": [-0.62, 1.5, -1.2, 1.4, 3.2], "optB88-vdW": [-0.79, 1.32, 0.7, 3.0, 4.5], "RPBE": [-0.49, 1.32, 0.7, 2.9, 4.5], "bonds_at_the_saddle": "C–H 2.14 Å", "log10_prefactor": 14.5}, {"step": "Ni(Me-amd)2* + H* → Ni(Me-amd)* + HMe-amd*", "note": "Its top is the highest of several saddles.", "rev-vdW-DF2": [-0.62, 1.47, -2.9, -0.3, 1.6], "r²SCAN+rVV10": [-0.59, 1.59, -4.2, -1.4, 0.7], "optB88-vdW": [-0.59, 1.54, -3.7, -0.9, 1.0], "RPBE": [-0.69, 1.74, -5.9, -2.7, -0.5], "bonds_at_the_saddle": "Ni–N 1.99 Å, N–H 1.53 Å", "log10_prefactor": 12.6}, {"step": "Ni(Me-amd)2* → Ni(Me-amd)2(g)", "rev-vdW-DF2": [5.42, 5.42, -35.3, -25.4, -18.4], "r²SCAN+rVV10": [5.64, 5.64, -37.6, -27.3, -20.0], "optB88-vdW": [5.56, 5.56, -36.7, -26.6, -19.4], "RPBE": [3.2, 3.2, -11.6, -5.9, -1.8], "log10_prefactor": 22.3}], "Al(CH3)3*": [{"step": "Al(CH3)3* → Al(CH3)2* + CH3*", "values": "as above"}, {"step": "Al(CH3)3* → Al(CH3)3(g)", "rev-vdW-DF2": [1.17, 1.17, 5.8, 7.8, 9.2], "r²SCAN+rVV10": [1.32, 1.32, 4.2, 6.5, 8.1], "optB88-vdW": [1.18, 1.18, 5.7, 7.8, 9.2], "RPBE": [0.38, 0.38, 13.0, 13.1, 13.1], "log10_prefactor": 18.1}], "Me-amd*": [{"step": "Me-amd* → CH3CNCH3* + CH3N*", "rev-vdW-DF2": [-0.53, 0.58, 6.9, 7.8, 8.5], "r²SCAN+rVV10": [-0.58, 0.67, 5.9, 7.0, 7.8], "optB88-vdW": [-0.63, 0.51, 7.6, 8.4, 9.0], "RPBE": [-0.17, 0.84, 4.1, 5.6, 6.6], "bonds_at_the_saddle": "N–C 1.96 Å", "log10_prefactor": 12.9}, {"step": "Me-amd* → CH3NC(CH3)NCH2* + H*", "rev-vdW-DF2": [-0.2, 1.17, 0.8, 2.6, 3.9], "r²SCAN+rVV10": [-0.2, 1.26, -0.2, 1.8, 3.2], "optB88-vdW": [-0.27, 1.16, 0.9, 2.7, 4.0], "RPBE": [-0.09, 1.68, -4.6, -1.8, 0.1], "bonds_at_the_saddle": "C–H 1.65 Å", "log10_prefactor": 12.9}], "CH3*": [{"step": "CH3* → CH2* + H*", "rev-vdW-DF2": [-0.02, 1.44, -1.7, 0.7, 2.4], "r²SCAN+rVV10": [0.0, 1.56, -2.9, -0.3, 1.5], "optB88-vdW": [-0.07, 1.49, -2.2, 0.3, 2.1], "RPBE": [0.02, 1.5, -2.4, 0.2, 1.9], "bonds_at_the_saddle": "C–H 1.63 Å", "log10_prefactor": 13.4}, {"step": "CH3* → CH3(g)", "values": "as above"}]}, "the_precursor_alone": {"about": "One dose and purge of the precursor on the clean face at 400 °C, in rev-vdW-DF2's simulation.", "gases_given_off_less_taken_up_per_nm2": {"H2(g)": 34, "CH3CHNCH3(g)": 34, "Ni(Me-amd)2(g)": -31, "HCN(g)": 30, "CH3NC(CH3)NCH2(g)": 26, "CH3NCCH2(g)": 1.5, "C2H2(g)": 0.14}, "left_on_each_nm2": {"Ni*": 11, "N*": 5.7, "C*": 4.6, "CH*": 0.53, "Al(Me-amd)*": 0.28}, "doubt": "For its gases to leave at 400 °C, the model's crowding has to weaken their binding: CH3NC(CH3)NCH2's by at least 1.3 eV. On a real face they may stay, or react in another way.", "one_of_its_routes": "Ni(Me-amd)2(g) → Ni* + CH3NC(CH3)NCH2(g) + CH3CHNCH3(g) + HCN(g) + H2(g)", "steps": [{"step": "Ni(Me-amd)2(g) → Ni(Me-amd)2*", "values": "as above"}, {"step": "Ni(Me-amd)2* → Ni(Me-amd)* + Me-amd*", "values": "as above"}, {"step": "Ni(Me-amd)* → Ni(CH3NC(CH3)NCH2)* + H*", "rev-vdW-DF2": [-0.23, 0.66, 7.1, 8.1, 8.8], "r²SCAN+rVV10": [-0.22, 0.59, 7.9, 8.8, 9.4], "optB88-vdW": [-0.29, 0.74, 6.3, 7.4, 8.3], "RPBE": [-0.11, 0.74, 6.3, 7.4, 8.2], "bonds_at_the_saddle": "C–H 1.69 Å", "log10_prefactor": 13.9}, {"step": "Ni(CH3NC(CH3)NCH2)* → Ni* + CH3NC(CH3)NCH2*", "rev-vdW-DF2": [-0.21, 0.67, 5.4, 6.6, 7.5], "r²SCAN+rVV10": [-0.12, 0.78, 4.1, 5.6, 6.6], "optB88-vdW": [-0.25, 0.65, 5.5, 6.7, 7.6], "RPBE": [-0.38, 0.59, 6.2, 7.3, 8.1], "bonds_at_the_saddle": "Ni–N 3.17 Å", "log10_prefactor": 12.5}, {"step": "Me-amd* → CH3CNCH3* + CH3N*", "values": "as above"}, {"step": "CH3NC(CH3)NCH2* → CH3NC(CH3)NCH2(g)", "rev-vdW-DF2": [4.07, 4.07, -23.0, -15.6, -10.4], "r²SCAN+rVV10": [4.34, 4.34, -25.9, -18.0, -12.5], "optB88-vdW": [4.17, 4.17, -24.0, -16.4, -11.1], "RPBE": [2.93, 2.93, -10.8, -5.6, -1.9], "log10_prefactor": 20.2}, {"step": "CH3N* → CH2N* + H*", "rev-vdW-DF2": [0.03, 0.8, 5.5, 6.8, 7.7], "r²SCAN+rVV10": [-0.03, 0.9, 4.4, 5.9, 6.9], "optB88-vdW": [-0.02, 0.77, 5.8, 7.0, 7.9], "RPBE": [0.1, 0.75, 6.1, 7.2, 8.0], "bonds_at_the_saddle": "C–H 1.70 Å", "log10_prefactor": 13.8}, {"step": "CH2N* → HCN* + H*", "rev-vdW-DF2": [0.16, 1.25, 1.2, 3.3, 4.8], "r²SCAN+rVV10": [0.2, 1.31, 0.7, 2.9, 4.4], "optB88-vdW": [0.07, 1.22, 1.6, 3.6, 5.1], "RPBE": [0.24, 1.31, 0.6, 2.8, 4.4], "bonds_at_the_saddle": "C–H 1.92 Å", "log10_prefactor": 14.4}, {"step": "CH3CNCH3* + H* → CH3CHNCH3*", "rev-vdW-DF2": [-0.03, 0.54, 7.7, 8.7, 9.4], "r²SCAN+rVV10": [0.04, 0.62, 6.9, 8.0, 8.8], "optB88-vdW": [0.02, 0.59, 7.1, 8.2, 9.0], "RPBE": [-0.2, 0.31, 10.2, 10.7, 11.2], "bonds_at_the_saddle": "C–H 1.55 Å", "log10_prefactor": 13.4}, {"step": "CH3CHNCH3* → CH3CHNCH3(g)", "rev-vdW-DF2": [2.3, 2.3, -5.6, -1.4, 1.4], "r²SCAN+rVV10": [2.42, 2.42, -6.9, -2.5, 0.5], "optB88-vdW": [2.39, 2.39, -6.5, -2.2, 0.8], "RPBE": [1.36, 1.36, 4.5, 6.9, 8.5], "log10_prefactor": 18.8}, {"step": "HCN* → HCN(g)", "rev-vdW-DF2": [2.47, 2.47, -8.6, -4.1, -0.9], "r²SCAN+rVV10": [2.66, 2.66, -10.7, -5.8, -2.4], "optB88-vdW": [2.54, 2.54, -9.4, -4.7, -1.5], "RPBE": [1.73, 1.73, -0.8, 2.4, 4.6], "log10_prefactor": 17.6}, {"step": "2 H* → H2*", "rev-vdW-DF2": [0.8, 1.05, 2.4, 4.2, 5.6], "r²SCAN+rVV10": [0.92, 1.19, 0.9, 3.0, 4.5], "optB88-vdW": [0.87, 1.13, 1.5, 3.5, 5.0], "RPBE": [0.73, 1.05, 2.3, 4.2, 5.6], "bonds_at_the_saddle": "H–H 0.92 Å", "log10_prefactor": 13.4}, {"step": "H2* → H2(g)", "rev-vdW-DF2": [0.05, 0.05, 11.5, 11.4, 11.3], "r²SCAN+rVV10": [0.05, 0.05, 11.5, 11.4, 11.3], "optB88-vdW": [0.06, 0.06, 11.3, 11.3, 11.2], "RPBE": [-0.01, 0.0, 12.1, 11.9, 11.8], "log10_prefactor": 11.8}]}, "by_thermodynamics": {"about": "Each reactant's most favourable overall reaction by itself or with the film, whatever its rate, among the calculated solids and this network's gases, by rev-vdW-DF2's free energy at 300 °C.", "Ni(Me-amd)2": {"reaction": "5 Ni2Al3(s) + Ni(Me-amd)2(g) → 11 NiAl(s) + 4 AlN(s) + 7/2 C(s) + 9/2 CH4(g)", "electronic energy, and free energy at 200, 300 and 400 °C with each gas at 1 bar, in eV": {"rev-vdW-DF2": [-14.89, -16.93, -17.27, -17.59], "r²SCAN+rVV10": [-16.04, -18.08, -18.42, -18.74], "optB88-vdW": [-15.31, -17.34, -17.68, -18.01], "RPBE": [-13.15, -15.18, -15.52, -15.85]}, "agreement": "The functionals agree on the sign at 300 °C, where they differ by up to 2.90 eV, or 17% of its mean size."}, "Al(CH3)3": {"reaction": "Al(CH3)3(g) → 1/4 Al4C3(s) + 9/4 CH4(g)", "electronic energy, and free energy at 200, 300 and 400 °C with each gas at 1 bar, in eV": {"rev-vdW-DF2": [-1.58, -1.92, -1.98, -2.05], "r²SCAN+rVV10": [-1.71, -2.04, -2.11, -2.17], "optB88-vdW": [-1.54, -1.87, -1.94, -2.01], "RPBE": [-1.28, -1.62, -1.69, -1.75]}, "agreement": "The functionals agree on the sign at 300 °C, where they differ by up to 0.42 eV, or 22% of its mean size."}}, "decomposition_in_the_gas": {"method": "Single points in Gaussian bases in our DFT code, on PBE0-D3(BJ) structures, for the single steps that a search with the learned potential OrbMol-v2 found likeliest. Saddles have transition-state theory's rates, and bonds that break without one a ceiling, from rejoining at every collision. The rates are for 10 Pa of the vapour in 100 Pa of N2, and are forward ones alone, so less is lost where the products rejoin. Surfaces, chains and routes of several steps aren't counted, and can be far faster. Against 5 measured rates of silanes' and aluminium alkyls' eliminations at high pressure, the rates were off by a mean factor of 18.1 in ωB97M-V, 19.8 in PBE0-D3(BJ) and 86.0 in r²SCAN-D4. As free-energy barriers, in ωB97M-V, 8 differences between them of over 0.2 eV (0.68 on average) were 29% off, and 100% had the right sign. So ωB97M-V missed our pass mark (tenfold, with differences under 50% off and 85% right in sign). No transition metal's rate was checked, nor the slowing at low pressure. These rates aren't in the simulation.", "Ni(Me-amd)2": {"fastest_at_400_°C": "Ni(Me-amd)2 → NiH(Me-amd) + CH3NC(CH3)NCH2", "doubts": ["Some of these results are doubtful; see the notes after them."], "log10 of a ceiling on the calculated channels' forward rate per second at 200, 300 and 400 °C": {"ωB97M-V": [-7.4, -2.3, 1.3], "PBE0-D3(BJ)": [-8.8, -3.4, 0.4], "r²SCAN-D4": [-7.5, -3.5, -0.3], "ωB97M(2)": [-10.5, -4.7, -1.8], "CCSD(T)": [-9.3, -5.1, -1.8]}, "notes_on_the_results": {"doubts": ["The fastest channel, Ni(Me-amd)2 → NiH(Me-amd) + CH3NC(CH3)NCH2, needs a change of spin, so its real rate may be lower by many powers of ten.", "ωB97M-V's energy of Ni(Me-amd)2 → NiH(Me-amd) + CH3NC(CH3)NCH2 is 43 kJ/mol below CCSD(T)'s 326 (both electronic), so the main value is unsure.", "The energy of Ni(Me-amd)2 → NiH(Me-amd) + CH3NC(CH3)NCH2 by ωB97M(2) lies 43 kJ/mol outside the other functionals' 283 to 305 (all electronic). Either side may be wrong."]}}, "Al(CH3)3": {"fastest_at_400_°C": "Al(CH3)3 → Al(CH3)2 + CH3", "log10 of a ceiling on the calculated channels' forward rate per second at 200, 300 and 400 °C": {"ωB97M-V": [-21.6, -14.8, -9.9], "PBE0-D3(BJ)": [-18.9, -12.6, -8.1], "r²SCAN-D4": [-17.6, -11.4, -7.1], "ωB97M(2)": [-21.1, -14.3, -9.6], "CCSD(T)": [-20.3, -13.7, -9.0]}}}}, "simulated_growth": {"about": "Simulated every 25 °C. Growth is the metal's atoms a nm² in the last cycle, and counts from 0.15. It's unlimited, as in chemical vapour deposition, if it's over 30 or if a dose of the precursor by itself still deposits over a quarter as much after 200 to 1,900 s of it, on the shared steps, which lack any traps or routes that this cycle's add. That deposit may then still be changing, by tenfold or more. What one reactant deposits otherwise is named at about that share, and etching is a net loss of the metal. Such rates assume an endless supply of gas. Self-limited growth needn't be saturated, since the cycle may clear the residues that stop a reactant by itself. A window is where growth is self-limited, the metal's share of the deposit is within 9 at.% of the film's, the precursor doesn't go on depositing with its residues, and no foreign solid is named. One is named only if it's favoured at the end of every dose (in unlimited growth, of the precursor's), among the elements and the incomplete set of compounds, nearly all binary, that were calculated. The face also has to hold over one atom a nm² of each of its foreign elements, even if only in whole ligands, so a solid may be favoured within a window too. Of several, the one that gains most for each of its atoms is named, though another may be more stable. Where the cycles swing, and no solid passes that test in all of them, one that passes it in over half of them is named. All four functionals put every checked deposition from a halide, a carbonyl or RuO4 too far uphill, by about half of its enthalpy's mean size, so a lack of growth, or etching, may be false even where they agree.", "doubt": "Any metal from the precursor by itself grows at this compound face's rates, though it would soon cover the face, so such growth may be false. As the precursor lands, a ligand already lets go of much of its hold on the metal, so its binding includes that, and its first barriers aren't those of the whole molecule. Whether a search finds such a form is partly chance, and can make similar precursors' binding differ by over 2 eV. The precursor's carbon has no sink in the model's main runs, so any that stays shuts the face, and limits the growth by assumption. A lack of deposition by the precursor alone, or a window's upper end, is therefore no sign that it's stable. In the other limit, if its carbon can also become graphite with no barrier, which may be too easy, the precursor alone first goes on depositing at 100 °C in rev-vdW-DF2. Only bare C atoms and chains become graphite, so any other fragments can jam the face, and delay that by over 100 K. Growth counts as self-limited at 275 °C in rev-vdW-DF2, though it's unlimited at a lower temperature. Only thresholds tell the two apart, so it may still rise in step with the dose. At 100 °C in RPBE, where no growth is given, Ni starts to deposit within 200 more cycles, though perhaps not as the pure film. A functional was run so long at one temperature at most, so growth may start late at others too. At 250 to 275 °C in rev-vdW-DF2; 325 to 400 °C in r²SCAN+rVV10 the cycles don't settle, but swing, and their mean is given. Such swings need the model's uniform layer, and may not be real. Near or below the simulated amounts of C*, DFT's layers rebuild the face or react, so their saturation is unsure, and a real face may go on reacting.", "rev-vdW-DF2": {"outcomes": {"50 to 75 °C": "no growth of Ni2Al3, with solid AlN favoured", "100 °C": "unlimited growth, off the film's composition, with solid C favoured", "125 to 225 °C": "no growth of Ni2Al3, with solid C favoured", "250 °C": "no growth of Ni2Al3, with solid C favoured; the precursor by itself deposits more if its residues can form Ni3C (which is unstable to its elements at 300 °C, and so stands for an impure film)", "275 °C": "self-limited growth, with solid C favoured; the precursor by itself deposits more if its residues can form Ni3C (which is unstable to its elements at 300 °C, and so stands for an impure film)", "300 to 325 °C": "no growth of Ni2Al3, with solid C favoured", "350 °C": "no growth of Ni2Al3, with solid C favoured; the co-reactant by itself, from the clean face, goes on depositing its own metal", "375 to 625 °C": "the cycles deposit an excess of the co-reactant's metal, with solid C favoured; the co-reactant by itself, from the clean face, goes on depositing its own metal", "650 °C": "the cycles deposit an excess of the co-reactant's metal, off the film's composition, with solid C favoured; the co-reactant by itself, from the clean face, goes on depositing its own metal"}, "°C": [100, 150, 200, 250, 300, 350, 400], "Ni in a cycle": [0.93, 0, 0, 0.1, 0.037, 0, 0], "Al in a cycle": [0, 0, 0, 0.11, 0.06, 0.39, 3.7], "Ni from the precursor alone, with no sink for its carbon": [0.44, 0.015, 0, 0, 0.019, 0.026, 0.023], "the same if its residues can form solids": [0.44, 0.015, 0, 0.19, 0.076, 0, 0], "Ni from the precursor alone, if its residues can form solids, and its carbon graphite, with no barrier": [0.44, 0.015, 0, 0.19, 0.076, 0, 0], "atoms from Al(CH3)3 alone, in one dose after a long exposure of the clean face": [0, 0, 0, 0, 0.028, 0.37, 3.6], "still_changing_in_the_last_cycle": "50 to 125, 225, 300 to 325 and 525 to 625 °C", "earlier_cycles_that_did_grow_where_the_last_doesn't,_if_ten_or_more": {"75 °C": 10, "125 °C": 36, "300 °C": 51, "325 °C": 16}, "where_the_layer_swings_from_cycle_to_cycle_so_that_the_last_ones'_mean_is_given": "250 to 275 and 650 °C", "C left in broken ligands by its first dose": [11, 5.0, 5.2, 5.2, 4.8, 4.9, 5.2], "at_75_°C_where_the_cycles_give_no_growth": {"left_on_each_nm2": {"Ni*": 12, "CH2N*": 7.1, "Al(Me-amd)(CH3)2*": 1.7, "H*": 0.99}, "most_limiting_step": "CH2N* → HCN* + H*, in the dose and purge of Al(CH3)3. Its barrier on the bare face is 1.25 eV. Made ten times faster both ways, it raises the growth a few cycles later from 0.15 to 0.41, the most of 11 tried that pile up no residue. Over the last 20 of 200 more cycles the mean growth is 0.45 with that haste, and 0.14 without."}}, "r²SCAN+rVV10": {"outcomes": {"50 to 100 °C": "no growth of Ni2Al3, with solid AlN favoured", "125 to 250 °C": "no growth of Ni2Al3, with solid C favoured", "275 to 325 °C": "growth, with solid C favoured; the co-reactant by itself, from the clean face, goes on depositing its own metal", "350 °C": "growth, off the film's composition, with solid C favoured; the co-reactant by itself, from the clean face, goes on depositing its own metal", "375 °C": "growth, off the film's composition, with solid C favoured; a dose converts or removes nearly all of the main solid within reach, so the amounts may depend on that assumed depth; the co-reactant by itself, from the clean face, goes on depositing its own metal", "400 °C": "the cycles deposit an excess of the co-reactant's metal, off the film's composition, with solid C favoured; the co-reactant by itself, from the clean face, goes on depositing its own metal", "425 to 475 °C": "the cycles deposit an excess of the co-reactant's metal, with solid C favoured; the co-reactant by itself, from the clean face, goes on depositing its own metal", "500 to 625 °C": "the cycles deposit an excess of the co-reactant's metal, off the film's composition, with solid C favoured; the co-reactant by itself, from the clean face, goes on depositing its own metal", "650 °C": "the cycles deposit an excess of the co-reactant's metal, with solid C favoured; the co-reactant by itself, from the clean face, goes on depositing its own metal"}, "°C": [100, 150, 200, 250, 300, 350, 400], "Ni in a cycle": [0.017, 0, 0, 0, 2.7, 3.5, 3.0], "Al in a cycle": [0, 0, 0.023, 0.051, 4.1, 10, 68], "Ni from the precursor alone, with no sink for its carbon": [0, 0.0052, 0, 0, 0, 0.024, 0.02], "Ni from the precursor alone, if its residues can form solids, and its carbon graphite, with no barrier": [0, 0.0052, 0, 0, 0.021, 0.043, 0.016], "atoms from Al(CH3)3 alone, in one dose after a long exposure of the clean face": [0, 0, 0, 0.041, 0.77, 8.7, 68], "still_changing_in_the_last_cycle": "100 to 150, 200 to 225, 275 to 300, 500 to 525 and 625 to 650 °C", "earlier_cycles_that_did_grow_where_the_last_doesn't,_if_ten_or_more": {"125 °C": 30, "150 °C": 13}, "where_the_layer_swings_from_cycle_to_cycle_so_that_the_last_ones'_mean_is_given": "325 to 400 °C", "C left in broken ligands by its first dose": [14, 12, 5.3, 5.3, 4.9, 4.8, 4.9], "at_250_°C_where_the_cycles_give_no_growth": {"left_on_each_nm2": {"Al(CH3)*": 7.9, "N*": 5.2, "CH*": 4.8, "Al*": 4.6}}}, "optB88-vdW": {"outcomes": {"50 to 75 °C": "no growth of Ni2Al3, with solid AlN favoured", "100 to 225 °C": "no growth of Ni2Al3, with solid C favoured", "250 °C": "self-limited growth, off the film's composition, with solid C favoured", "275 °C": "self-limited growth, with solid C favoured", "300 to 325 °C": "no growth of Ni2Al3, with solid C favoured", "350 to 375 °C": "no growth of Ni2Al3, with solid C favoured; the co-reactant by itself, from the clean face, goes on depositing its own metal", "400 to 475 °C": "the cycles deposit an excess of the co-reactant's metal, with solid C favoured; the co-reactant by itself, from the clean face, goes on depositing its own metal", "500 to 650 °C": "the cycles deposit an excess of the co-reactant's metal, off the film's composition, with solid C favoured; the co-reactant by itself, from the clean face, goes on depositing its own metal"}, "°C": [100, 150, 200, 250, 300, 350, 400], "Ni in a cycle": [0.037, 0, 0.012, 0.43, 0.07, 0, 0], "Al in a cycle": [0, 0, 0.019, 0.42, 0.11, 0.33, 2.6], "Ni from the precursor alone, with no sink for its carbon": [0.024, 0, 0, 0, 0.0082, 0, 0.006], "Ni from the precursor alone, if its residues can form solids, and its carbon graphite, with no barrier": [0.024, 0, 0, 0.019, 0.021, 0, 0], "atoms from Al(CH3)3 alone, in one dose after a long exposure of the clean face": [0, 0, 0, 0, 0.0093, 0.29, 2.8], "still_changing_in_the_last_cycle": "100 to 125, 200 to 225, 275 to 325 and 650 °C", "earlier_cycles_that_did_grow_where_the_last_doesn't,_if_ten_or_more": {"100 °C": 36, "150 °C": 10, "225 °C": 19, "300 °C": 68, "325 °C": 20}, "C left in broken ligands by its first dose": [9.7, 5.1, 5.3, 5.3, 5.0, 4.9, 5.3], "at_225_°C_where_the_cycles_give_no_growth": {"left_on_each_nm2": {"N*": 5.3, "CH*": 4.0, "CH2*": 0.57, "C*": 0.27}, "most_limiting_step": "CH* → C* + H*, in the dose and purge of Al(CH3)3. Its barrier on the bare face is 1.93 eV. Made ten times faster both ways, it raises the growth a few cycles later from 2.9e-05 to 0.13, the most of 25 tried that pile up no residue. Over the last 20 of 200 more cycles the mean growth is 0.15 with that haste, and 0.096 without."}}, "RPBE": {"outcomes": {"50 to 100 °C": "no growth of Ni2Al3, with solid AlN favoured", "125 °C": "unlimited growth, off the film's composition, with solid C favoured", "150 to 275 °C": "no growth of Ni2Al3, with solid C favoured", "300 °C": "no growth of Ni2Al3, with solid C favoured; the co-reactant by itself, from the clean face, goes on depositing its own metal", "325 to 600 °C": "the cycles deposit an excess of the co-reactant's metal, with solid C favoured; the co-reactant by itself, from the clean face, goes on depositing its own metal", "625 to 650 °C": "the cycles deposit an excess of the co-reactant's metal, off the film's composition, with solid C favoured; the co-reactant by itself, from the clean face, goes on depositing its own metal"}, "°C": [100, 150, 200, 250, 300, 350, 400], "Ni in a cycle": [0.087, 0.01, 0, 0, 0, 0.013, 0.0073], "Al in a cycle": [0, 0, 0.0094, 0.0095, 0.34, 3.5, 19], "Ni from the precursor alone, with no sink for its carbon": [0.37, 0, 0, 0, 0, 0, 0], "Ni from the precursor alone, if its residues can form solids, and its carbon graphite, with no barrier": [0.37, 0, 0, 0, 0, 0, 0.017], "atoms from Al(CH3)3 alone, in one dose after a long exposure of the clean face": [0, 0, 0, 0.0091, 0.32, 3.3, 19], "still_changing_in_the_last_cycle": "100 to 225 and 275 °C", "earlier_cycles_that_did_grow_where_the_last_doesn't,_if_ten_or_more": {"150 °C": 43, "175 °C": 15, "200 °C": 26}, "C left in broken ligands by its first dose": [5.8, 3.6, 3.8, 4.6, 3.7, 3.0, 2.9], "at_100_°C_where_the_cycles_give_no_growth": {"left_on_each_nm2": {"Ni*": 11, "CH2N*": 4.2, "CH2*": 1.3, "N*": 1.3}, "Ni in a cycle, as the mean of the last 20 of 200 more": 1.2, "most_limiting_step": "CH2N* → HCN* + H*, in the dose and purge of Al(CH3)3. Its barrier on the bare face is 1.31 eV. Made ten times faster both ways, it raises the growth a few cycles later from 0.018 to 15, the most of 15 tried that pile up no residue. Over the last 20 of 200 more cycles the mean growth is 11 with that haste, and 1.2 without."}}, "rev-vdW-DF2, if every adsorbate crowds every other": {"50 to 200 °C": "no growth of Ni2Al3, with solid AlN favoured", "225 to 325 °C": "no growth of Ni2Al3, with solid C favoured", "350 °C": "no growth of Ni2Al3, with solid AlN favoured", "375 to 650 °C": "no growth of Ni2Al3, with solid AlN favoured; the co-reactant by itself, from the clean face, goes on depositing its own metal"}}, "one_simulated_cycle": {"about": "The mean of the last 25 of the 100 cycles, which swing, of rev-vdW-DF2's simulation at 275 °C, on each nm². Only the largest amounts are given.", "doses": [{"dose": "Ni(Me-amd)2", "gases_given_off_less_taken_up": {"Ni(Me-amd)2(g)": -0.26, "CH3NC(CH3)NCH2(g)": 0.22, "H2(g)": 0.11}, "left_after_its_purge": {"N*": 5.4, "C*": 3.6, "CH*": 1.7, "Al(Me-amd)*": 0.28, "Ni*": 0.057}, "change_in_solids": {"NiAl(s)": 1.3, "Ni2Al3(s)": -0.25, "Ni3Al4(s)": -0.19}}, {"dose": "Al(CH3)3", "gases_given_off_less_taken_up": {"CH3(g)": 1.2, "Al(CH3)3(g)": -0.6, "Al(Me-amd)(CH3)2(g)": 0.3, "H2(g)": 0.015}, "left_after_its_purge": {"N*": 5.4, "C*": 3.6, "CH*": 1.7}, "change_in_solids": {"NiAl(s)": -1.1, "Ni2Al3(s)": 0.28, "Ni3Al4(s)": 0.21}}]}, "simulated_window_up_to_400_°C": {"rev-vdW-DF2": "none", "r²SCAN+rVV10": "none", "optB88-vdW": "none", "RPBE": "none", "agreement": "No functional has one.", "rev-vdW-DF2, if every adsorbate crowds every other": "none", "self-limited growth, without the window's other conditions": {"rev-vdW-DF2": "275 °C", "r²SCAN+rVV10": "none", "optB88-vdW": "250 to 275 °C", "RPBE": "none"}}}